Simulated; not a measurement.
{"formula": "La2Pd6BAs", "space_group": "R-3m", "property": "orbital make-up of the electronic states", "method": {"name": "r²SCAN, with Löwdin's projections of the states", "program": "our DFT code", "known_error": "In our tests on 61 crystals, our DFT code and VASP agreed within 0.05 eV on a centre and 1 point on a share nine times in ten, but another choice of orbitals often changes a share by 10 to 60% of itself, and typically moves a centre by 0.1 eV, or by 0.3 for an early metal's d and 0.7 for a metal's p."}, "notes": ["Our DFT code projects the states on free atoms' orbitals, made orthogonal by Löwdin's method, and our own script averages over energy, so counts and shares are approximate.", "A shell's centre is the mean energy of the middle 80% of its filled states, over all its element's atoms, and its marks are the means around their 10% and 90% points. Its count includes its share of the bonds, so a formally empty shell has one too.", "Energies are from the Fermi level, and states are counted down to −12 eV, or −17 for La 5d, B 2p, As 4s and As 4p. A shell may have gaps between its marks, so its centre is a mean and needn't be a level. Weight in a distant band can pull a mark far out, and the centre too.", "Densities of states are of both spins, and are converged to about 5%, except beside narrow peaks and in dips. Those at the Fermi level are averaged over about 0.1 eV, so beside a steep edge they take in its tail.", "The rest of the states lies in shells that aren't named, such as most elements' outer s, or in no orbital, as between the atoms. Most metals' empty p shells aren't projected on, so their neighbours' counts and shares take in part of that weight.", "The d shell of La is wide enough to take in part of the neighbours' states, so its weight in the filled states and at the Fermi level can be too high.", "The f shell of La is empty in the free atom, so its count is mixed in from other states, and its weight in the filled states and at the Fermi level depends much on the projection."], "values": {"filled_shells": {"La 5d": {"electrons_per_atom": 1.9, "centre_eV": -2.85, "lower_mark_eV": -5.4, "upper_mark_eV": -0.4}, "La 4f": {"electrons_per_atom": 0.2, "centre_eV": -2.51, "lower_mark_eV": -4.4, "upper_mark_eV": -0.5}, "Pd 4d": {"electrons_per_atom": 9.2, "centre_eV": -3.32, "lower_mark_eV": -5.2, "upper_mark_eV": -1.9}, "B 2p": {"electrons_per_atom": 2.5, "centre_eV": -4.42, "lower_mark_eV": -6.4, "upper_mark_eV": -0.7}, "As 4s": {"electrons_per_atom": 1.5, "centre_eV": -11.79, "lower_mark_eV": -12.1, "upper_mark_eV": -7.0}, "As 4p": {"electrons_per_atom": 3.8, "centre_eV": -3.66, "lower_mark_eV": -6.1, "upper_mark_eV": -0.5}}, "states_at_the_fermi_level_per_eV_per_atom": 0.3, "mean_states_per_eV_per_atom_in_ranges_from_the_fermi_level": {"−1.5 to 0 eV": 0.43, "−0.3 to 0 eV": 0.44, "0 to 0.3 eV": 0.28, "0 to 1.5 eV": 0.38}, "shares_at_the_fermi_level_percent": {"La 5d": 30, "Pd 4d": 28, "As 4p": 10, "B 2p": 9, "La 4f": 2, "As 4s": 1, "the rest": 20}, "states_at_the_fermi_level_per_eV_per_atom_of_its_element": {"La 5d": 0.46, "La 4f": 0.038, "Pd 4d": 0.14, "B 2p": 0.26, "As 4s": 0.016, "As 4p": 0.3}}, "structure": {"cell": {"a": 5.765, "c": 19.247}, "sites": [["La", "6c", 0, 0, 0.2247], ["Pd", "18h", 0.1642, 0.8358, 0.6039], ["B", "3a", 0, 0, 0], ["As", "3b", 0, 0, 0.5]], "relaxed_in": "r²SCAN", "starting_structure": "a calculated one from the Alexandria database"}, "ground_state": {"method": "r²SCAN", "program": "our DFT code", "energy_above_hull_meV_per_atom": 48, "magnetic_order": "none"}, "notes_on_the_results": {"notes": ["Within 1.5 eV of the Fermi level the density of states, per eV and atom and averaged over about 0.1 eV, is highest (0.75) at the upper end of that range. Within 1.5 eV of the Fermi level it is lowest (0.25) at +0.70 eV."]}, "run_times": {"this_property": ["Our DFT code, r²SCAN single point with density of states (10 atoms, 8×8×8 k-mesh, 14×14×14 k-mesh for the density of states): 36 s on 16 vCPUs (AMD EPYC)."]}}